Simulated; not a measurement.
{"formula": "Rb2Cu2MnCl6", "space_group": "C2/m", "property": "refractive index and optical absorption", "method": {"name": "r²SCAN+U+rVV10 by independent particles, moved to HSE06's gap, without excitons, local fields, phonons or spin–orbit coupling", "program": "dft", "known_error": "We have no test on magnets, and in our tests on 54 other crystals with direct gaps over 1.2 eV, it missed the refractive index measured below the gap by 3% on average."}, "notes": ["In a magnet one shift for all transitions is crude, and those within an ion's own shell, which colour many such crystals, are missing.", "The onsets share the error of HSE06's gap. In our tests on 44 magnetic insulators of 3d metals, HSE06 missed the measured gap, mostly an edge of absorption, by 0.7 eV on average, and was usually too wide.", "The remaining notes are on the crystal's structure and ground state.", "r²SCAN binds monovalent Cu in halides too weakly against divalent Cu and the metal, by 0.3 to 0.5 eV for each Cu atom in our tests against measurement. So it makes the real CuCl, CuBr and CuI unstable, and halides with less Cu too stable.", "In our tests on five chlorides and bromides, the gap in r²SCAN with a U was up to 1.5 eV too narrow.", "r²SCAN+U+rVV10 can choose the wrong magnetic order, or give one to a crystal that really has none."], "values": {"refractive_index_at_long_wavelengths": 1.79, "electronic_permittivity": 3.19, "refractive_index_at_589_nm": 1.83, "refractive_index_at_589_nm_by_polarisation": {"at 15° from c": 1.8, "along b": 1.83, "at 16° from a": 1.84}, "birefringence_at_long_wavelengths": 0.042, "birefringence_at_589_nm": 0.043, "abbe_number": 26, "onset_of_direct_absorption_at_1_per_μm_eV": 3.77, "onset_above_band_gap_eV": 0.21, "onset_of_direct_absorption_at_10_per_μm_eV": 4.4, "direct_absorption_at_589_nm_per_μm": 0, "efficiency_of_an_ideal_solar_cell_0.5_μm_thick_by_direct_absorption_percent": 0.4}, "structure": {"cell": {"a": 12.502, "b": 7.17, "c": 7.198, "beta": 121.27}, "sites": [["Rb", "4i", 0.2349, 0, 0.7126], ["Cu", "4i", 0.4397, 0, 0.2884], ["Mn", "2a", 0, 0, 0], ["Cl", "4i", 0.2376, 0, 0.1797], ["Cl", "8j", 0.0334, 0.2398, 0.2807]], "relaxed_in": "r²SCAN+U+rVV10 (U = 1.7 eV on Mn)", "starting_structure": "a calculated one from the Alexandria database"}, "ground_state": {"method": "r²SCAN+U+rVV10", "program": "dft", "energy_above_hull_meV_per_atom": 42, "magnetic_order": "antiferromagnetic"}, "notes_on_the_results": {"notes": ["Every transition is moved up by 1.33 eV, which makes the least direct gap 3.56 eV, as in HSE06. That is also its band gap.", "The transition across r²SCAN+U+rVV10's least direct gap is forbidden or nearly so: its Kane energy 2|p|²/m is under 0.01 eV. The first transition at that point whose mean Kane energy is 1 eV or more lies 2.12 eV higher.", "Some polarisation reaches 1 per μm at 3.71 eV, and at 4.11 eV all of them do, a spread of 0.40 eV. The first polarisation lies along b and the last perpendicular to the ab plane, 89° apart.", "Up to 11 eV, the mean ε₂, smoothed by 0.1 eV, has a peak of 1.9 at 4.9 eV."]}, "run_times": {"this_property": ["HSE06 single point with band energies (22 atoms, 18 k-points, bands at 6 k-points, spin-polarised): 86 s on 32 vCPUs (Intel Xeon).", "r²SCAN+U+rVV10 single point with independent-particle optics (22 atoms, 72 k-points, 36-point k-mesh for the optics, 224 bands, k·p interpolation between the k-points, spin-polarised): 2.5 min on 16 vCPUs (Intel Xeon).", "r²SCAN+U+rVV10 single point with independent-particle optics (22 atoms, 72 k-points, 1 k-point for the optics, 49 empty bands, spin-polarised): 68 s on 16 vCPUs (Intel Xeon).", "Together these used 1.7 vCPU-hours."]}}